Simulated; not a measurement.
{"formula": "ScHBr2", "space_group": "R3m", "property": "refractive index and optical absorption", "method": {"name": "r²SCAN+rVV10 by independent particles, moved to HSE06's gap, without excitons, local fields, phonons or spin–orbit coupling", "program": "dft", "known_error": "In our tests on 54 crystals with direct gaps over 1.2 eV, it missed the refractive index measured below the gap by 3% on average, while Abbe numbers were about a quarter too high, and absorption near the edge was often only half the measured."}, "notes": ["Local fields would lower the index and the absorption most for light polarised perpendicular to its layers. In our tests on four layered semiconductors, that index less the one within the layers was 0.2 to 0.6 too high, so a large birefringence may be half the real one, and a small one many times too small or of the wrong sign.", "The onsets share the error of HSE06's gap. In our tests on 150 semiconductors to which it gave 1 to 4 eV, HSE06 missed the measured gap by 0.3 eV on average, and was up to about 1 eV too narrow in ionic ones.", "Coordinates of k are in the reciprocal axes of the conventional cell.", "The remaining notes are on the crystal's structure and ground state.", "The gap of a halide in r²SCAN+rVV10 is typically 25 to 35% too narrow, by our tests."], "values": {"refractive_index_at_long_wavelengths": 2.25, "electronic_permittivity": 5.08, "refractive_index_at_589_nm": 2.36, "refractive_index_at_589_nm_by_polarisation": {"across c": 2.41, "along c": 2.25}, "birefringence_at_long_wavelengths": 0.118, "birefringence_at_589_nm": 0.16, "abbe_number": 16, "onset_of_direct_absorption_at_1_per_μm_eV": 3.71, "onset_above_band_gap_eV": 0.18, "onset_of_direct_absorption_at_10_per_μm_eV": 3.84, "direct_absorption_at_589_nm_per_μm": 0, "efficiency_of_an_ideal_solar_cell_0.5_μm_thick_by_direct_absorption_percent": 0.5}, "structure": {"cell": {"a": 3.586, "c": 20.755}, "sites": [["Sc", "3a", 0, 0, 0], ["H", "3a", 0, 0, 0.3333], ["Br", "3a", 0, 0, 0.5781], ["Br", "3a", 0, 0, 0.7551]], "relaxed_in": "r²SCAN+rVV10", "starting_structure": "a calculated one from the Alexandria database"}, "ground_state": {"method": "r²SCAN+rVV10", "program": "dft", "energy_above_hull_meV_per_atom": 0, "magnetic_order": "none"}, "notes_on_the_results": {"notes": ["Every transition is moved up by 0.70 eV, which makes the least direct gap 3.71 eV, as in HSE06. The band gap in HSE06 is 3.53 eV, and without phonons nothing is absorbed between the two.", "The transition across r²SCAN+rVV10's least direct gap, at the zone-boundary point k = (0, 0, 1.5), is allowed: its Kane energy 2|p|²/m is 3.78 eV, as a mean over polarisations (5.7 across c and 0.00 along c). That is summed over the 2 transitions within about 0.03 eV of the lowest.", "Some polarisation reaches 1 per μm at 3.71 eV, and at 3.93 eV all of them do, a spread of 0.21 eV. By axis, it is first reached at 3.71 eV across c and 3.93 eV along c.", "Up to 11 eV, the mean ε₂, smoothed by 0.1 eV, has peaks of 4.0 at 4.2 eV, 8.6 at 5.7 eV, 7.7 at 6.7 eV and 2.9 at 9.3 eV."]}, "run_times": {"this_property": ["HSE06 single point with band energies (4 atoms, 196 k-points, bands at 1 k-point): 12 s on 16 vCPUs (Intel Xeon).", "r²SCAN+rVV10 single point with independent-particle optics (4 atoms, 256 k-points, 34 bands, k·p interpolation between the k-points): 19 s on 4 vCPUs (Intel Xeon).", "r²SCAN+rVV10 single point with independent-particle optics (4 atoms, 256 k-points, 1 k-point for the optics, 13 empty bands): 13 s on 4 vCPUs (Intel Xeon).", "Together these used 5.3 vCPU-minutes."]}}